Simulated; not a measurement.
{"formula": "BeP2", "space_group": "C2/c", "property": "surface energy and band edges", "of": {"face": "(1 1 -1)", "termination": "Be3P3, with BeP5 at 0.72 Å beneath it as cut"}, "method": {"name": "r²SCAN on a slab, with HSE06 for the band edges that are marked so", "program": "dft", "known_error": "In our tests on ten faces, ionisation energies were on average 0.4 eV off in HSE06 and 0.8 in r²SCAN, and up to 1.1 and 1.7 too low (MgO), and seven faces' affinities 0.3 and 0.4 eV off on average, and up to 0.9 and 1.2; the surface energy is untested."}, "notes": ["The cut breaks 9.2 Be–P (2.14 to 2.18 Å) bonds per nm², for the two new faces together.", "The slab is bare and stoichiometric. A learned potential (PET-OMat) chose its cut and starting positions, from which r²SCAN relaxed it, with its middle held. A reconstruction may have been missed."], "values": {"surface_energy_J_per_m2": 0.9, "ionisation_energy_eV": 5.09, "electron_affinity_eV": 4.03, "ionisation_energy_hse06_eV": 5.4, "electron_affinity_hse06_eV": 3.85, "gap_at_face_eV": 1.06, "tensile_surface_stress_averaged_over_directions_N_per_m": 0.2, "outer_atoms_move_out_from_slab_middle_A": {"Be": -0.44, "P": 0.17}}, "structure": {"cell": {"a": 10.04, "b": 10.04, "c": 7.923, "beta": 108.42}, "sites": [["Be", "8f", 0.0835, 0.1865, 0.0766], ["Be", "8f", 0.1703, 0.4394, 0.4268], ["P", "4e", 0, 0.0669, 0.25], ["P", "4e", 0, 0.5578, 0.25], ["P", "8f", 0.0807, 0.312, 0.5796], ["P", "8f", 0.166, 0.064, 0.9159], ["P", "8f", 0.2463, 0.3122, 0.2531]], "relaxed_in": "r²SCAN", "starting_structure": "a calculated one from the Materials Project", "slab": {"atoms": 72, "thickness_A": 17.4, "surface_cell": {"a": 7.1, "b": 9.38, "gamma": 100.9}}}, "ground_state": {"method": "r²SCAN", "program": "dft", "energy_above_hull_meV_per_atom": 0, "magnetic_order": "none"}, "notes_on_the_results": {"notes": ["The remaining notes are on the crystal's structure and ground state.", "At its size, the gap in r²SCAN is typically 20 to 40% too narrow, by our tests, and can be under half the real one."]}, "run_times": {"this_property": ["The learned potential PET-OMat, first guess at the structure, which DFT may not use (24 atoms): 10 s on 4 vCPUs (Intel Xeon).", "The learned potential PET-OMat, screening and relaxations of candidate slabs, 4 runs: from 59 s (at most 200 atoms, 2 faces) to 7.1 min (at most 128 atoms, 13 faces) on 16 vCPUs, summing to 11 min.", "r²SCAN relaxation in a fixed cell, 6 runs (cell with vacuum): from 63 s (48 atoms, 6 k-points, 4 steps) to 3.8 min (72 atoms, 6 k-points, 4 steps) on 16 vCPUs (Intel Xeon), summing to 12 min.", "r²SCAN single point, 11 runs: from 4 s (24 atoms, 80 k-points) to 74 s (72 atoms, 16 k-points, cell with vacuum) on 16 vCPUs, summing to 5.6 min.", "r²SCAN single point (24 atoms, 45 k-points): 20 s on 4 vCPUs (Intel Xeon).", "r²SCAN single point with band energies, 3 runs (72 atoms, cell with vacuum): from 86 s (16 k-points, bands at 20 k-points) to 1.8 min (9 k-points, bands at 17 k-points) on 16 vCPUs (Intel Xeon), summing to 5.0 min.", "r²SCAN single point with band energies, 2 runs (24 atoms, bands at 1 k-point): 13 s (18 k-points) and 20 s (45 k-points) on 4 vCPUs (Intel Xeon).", "HSE06 single point with band energies (24 atoms, 45 k-points, bands at 4 k-points): 3.7 min on 16 vCPUs (Intel Xeon).", "HSE06 single point, 3 runs (48 atoms, cell with vacuum): from 3.9 min (4 k-points) to 17 min (9 k-points) on 16 vCPUs, summing to 36 min.", "Together these used 20 vCPU-hours.", "These runs were for 3 cuts of its faces together."]}}